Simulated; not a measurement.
{"formula": "(NH4)2C8O4F4", "space_group": "C2/m", "property": "electric field gradients and quadrupole couplings", "method": {"name": "r²SCAN+rVV10", "program": "dft", "known_error": "In our tests on 74 crystals, 83 quadrupole couplings of various elements lay typically 10% from the measured ones, and within 25% four times in five, though small ones can be far off."}, "notes": ["The gradients are for atoms at rest. Vzz is the tensor's principal value of largest size. A coupling is the size of eQVzz/h, for the isotope's tabulated quadrupole moment Q (Stone, IAEA, INDC(NDS)-0833, 2021). A site's number counts its element's sites in the structure's order.", "Our tests had no ²H, and no ¹⁴N in a molecule. Where water or a CH₃, NH₃ or NH₄ group turns, a measured coupling is an average, and can be far smaller.", "The remaining notes are on the crystal's structure and ground state.", "In a crystal of molecules, the gap in r²SCAN+rVV10 was typically 35 to 45% narrower than by G₀W₀ in our tests."], "values": {"sites": {"C1": {"Vzz_1e21_V_per_m2": 1.46, "asymmetry": 0.08}, "C2": {"Vzz_1e21_V_per_m2": 3.26, "asymmetry": 0.08}, "C3": {"Vzz_1e21_V_per_m2": 3.95, "asymmetry": 0.71}, "H1": {"Vzz_1e21_V_per_m2": 2.64, "asymmetry": 0.05, "isotope": "2H", "quadrupole_coupling_size_MHz": 0.182, "highest_NQR_line_MHz": 0.139}, "H2": {"Vzz_1e21_V_per_m2": 2.92, "asymmetry": 0.01, "isotope": "2H", "quadrupole_coupling_size_MHz": 0.202, "highest_NQR_line_MHz": 0.152}, "O": {"Vzz_1e21_V_per_m2": -12.5, "asymmetry": 0.56, "isotope": "17O", "quadrupole_coupling_size_MHz": 7.76, "highest_NQR_line_MHz": 2.21}, "N": {"Vzz_1e21_V_per_m2": -0.27, "asymmetry": 0.64, "Vzz_axis": "at 87° to the line to its nearest atom, an H", "isotope": "14N", "quadrupole_coupling_size_MHz": 0.133, "highest_NQR_line_MHz": 0.121}, "F": {"Vzz_1e21_V_per_m2": 28.6, "asymmetry": 0.18}}}, "structure": {"cell": {"a": 6.636, "b": 19.613, "c": 3.515, "beta": 92.63}, "sites": [["C", "4g", 0, 0.0726, 0], ["C", "4g", 0, 0.1495, 0], ["C", "8j", 0.1688, 0.0353, 0.1248], ["H", "8j", 0.0742, 0.2619, 0.6949], ["H", "8j", 0.1057, 0.3228, 0.3688], ["O", "8j", 0.1568, 0.1789, 0.8998], ["N", "4h", 0, 0.2939, 0.5], ["F", "8j", 0.1653, 0.433, 0.7374]], "relaxed_in": "r²SCAN+rVV10", "starting_structure": "a measured one from the Crystallography Open Database"}, "ground_state": {"method": "r²SCAN+rVV10", "program": "dft", "energy_above_hull_meV_per_atom": 203, "magnetic_order": "none"}, "notes_on_the_results": {"notes": ["By Löwdin's projections, N's p orbital along the axis of Vzz holds 1.42 electrons, and the two across it 1.41 each on average. These counts move charge from anions to cations, so they compare only between sites with like neighbours, and to about 0.03 electron. In our tests an imbalance of under 0.2 electron followed the gradient poorly.", "The remaining notes are on the crystal's structure and ground state.", "Its volume ends 6% smaller than in the measured structure from which it began. The calculation leaves out thermal and zero-point expansion."]}, "run_times": {"this_property": ["r²SCAN+rVV10 single point with electric field gradients (26 atoms, 168 k-points): 8 s on 16 vCPUs (AMD EPYC).", "r²SCAN+rVV10 single point (26 atoms, 168 k-points): 15 s on 16 vCPUs (Intel Xeon).", "Together these used 6.1 vCPU-minutes."]}}